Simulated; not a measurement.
{"formula": "Ni3AlO6", "space_group": "P-3m1", "property": "electric field gradients and quadrupole couplings", "method": {"name": "r²SCAN+U (U = 2.4 eV on Ni)", "program": "our DFT code", "known_error": "In our tests on 74 crystals, none a known magnet or with a U, 83 quadrupole couplings lay typically 10% from the measured ones, but small ones can be far off, and in four salts with nearly degenerate d orbitals Fe's Mössbauer splittings were mostly 1.6 to 3 times too large."}, "notes": ["The gradients are for atoms at rest. Vzz is the tensor's principal value of largest size. A coupling is the size of eQVzz/h, for the isotope's tabulated quadrupole moment Q (Stone, IAEA, INDC(NDS)-0833, 2021). A site's number counts its element's sites in the structure's order.", "The gradient at Ni1, Ni2, Ni3 and Ni4 is less sure than the known error says. In our repeats of gradients over 0.3 × 10²¹ V/m² that passed our other checks, our DFT code's and VASP's sizes differed by over a quarter at 17 of 48 sites of Ni and 12 of 44 of Ir, against 4% of all others.", "The gradients are those of the magnetic state, whose order, uneven filling of the orbitals or slight distortion can give a site a gradient or an asymmetry that the structure's symmetry forbids. Where it makes a site's atoms differ, the largest is given. An NQR line leaves out the hyperfine field of that order, which would split it.", "The remaining notes are on the crystal's structure and ground state.", "r²SCAN+U can choose the wrong magnetic order, or give one to a crystal that really has none."], "caution": "The crystal's structure or ground state is in some doubt; see the notes after the results.", "values": {"sites": {"Ni1": {"Vzz_1e21_V_per_m2": -0.62, "asymmetry": 0.0, "isotope": "61Ni", "quadrupole_coupling_size_MHz": 2.42, "highest_NQR_line_MHz": 1.21}, "Ni2": {"Vzz_1e21_V_per_m2": -0.42, "asymmetry": 0.0, "isotope": "61Ni", "quadrupole_coupling_size_MHz": 1.65, "highest_NQR_line_MHz": 0.827}, "Ni3": {"Vzz_1e21_V_per_m2": 3.62, "asymmetry": 0.39, "isotope": "61Ni", "quadrupole_coupling_size_MHz": 14.2, "highest_NQR_line_MHz": 7.26}, "Ni4": {"Vzz_1e21_V_per_m2": -6.49, "asymmetry": 0.17, "isotope": "61Ni", "quadrupole_coupling_size_MHz": 25.4, "highest_NQR_line_MHz": 12.8}, "Al1": {"Vzz_1e21_V_per_m2": -1.46, "asymmetry": 0.0, "Vzz_axis": "along c (towards a neighbouring O)", "isotope": "27Al", "quadrupole_coupling_size_MHz": 5.18, "highest_NQR_line_MHz": 1.55}, "Al2": {"Vzz_1e21_V_per_m2": -0.79, "asymmetry": 0.0, "Vzz_axis": "along c (towards a neighbouring O)", "isotope": "27Al", "quadrupole_coupling_size_MHz": 2.8, "highest_NQR_line_MHz": 0.84}, "O1": {"Vzz_1e21_V_per_m2": 1.15, "asymmetry": 0.0, "isotope": "17O", "quadrupole_coupling_size_MHz": 0.714, "highest_NQR_line_MHz": 0.214}, "O2": {"Vzz_1e21_V_per_m2": 3.22, "asymmetry": 0.0, "isotope": "17O", "quadrupole_coupling_size_MHz": 2.0, "highest_NQR_line_MHz": 0.599}, "O3": {"Vzz_1e21_V_per_m2": -4.64, "asymmetry": 0.0, "isotope": "17O", "quadrupole_coupling_size_MHz": 2.87, "highest_NQR_line_MHz": 0.861}, "O4": {"Vzz_1e21_V_per_m2": -3.82, "asymmetry": 0.05, "isotope": "17O", "quadrupole_coupling_size_MHz": 2.36, "highest_NQR_line_MHz": 0.709}, "O5": {"Vzz_1e21_V_per_m2": -2.38, "asymmetry": 0.77, "isotope": "17O", "quadrupole_coupling_size_MHz": 1.48, "highest_NQR_line_MHz": 0.405}, "O6": {"Vzz_1e21_V_per_m2": -4.51, "asymmetry": 0.14, "isotope": "17O", "quadrupole_coupling_size_MHz": 2.79, "highest_NQR_line_MHz": 0.835}}}, "structure": {"cell": {"a": 5.686, "c": 14.121}, "sites": [["Ni", "1a", 0, 0, 0], ["Ni", "2d", "1/3", "2/3", 0.3283], ["Ni", "3f", 0.5, 0, 0.5], ["Ni", "6i", 0.1695, 0.8305, 0.1654], ["Al", "2c", 0, 0, 0.3698], ["Al", "2d", "1/3", "2/3", 0.9474], ["O", "2c", 0, 0, 0.247], ["O", "2d", "1/3", "2/3", 0.0719], ["O", "2d", "1/3", "2/3", 0.5599], ["O", "6i", 0.1599, 0.8401, 0.9076], ["O", "6i", 0.173, 0.827, 0.4132], ["O", "6i", 0.4786, 0.5214, 0.2394]], "relaxed_in": "r²SCAN+U (U = 2.4 eV on Ni)", "starting_structure": "a calculated one from the Materials Project"}, "ground_state": {"method": "r²SCAN+U", "program": "our DFT code", "energy_above_hull_meV_per_atom": 82, "magnetic_order": "ferromagnetic"}, "notes_on_the_results": {"notes": ["By Löwdin's projections, Al1's p orbital along the axis of Vzz holds 0.41 electrons, and the two across it 0.40 each on average; Al2's p orbital along the axis of Vzz holds 0.41 electrons, and the two across it 0.41 each on average. These counts move charge from anions to cations, so they compare only between sites with like neighbours, and to about 0.03 electron. In our tests an imbalance of under 0.2 electron followed the gradient poorly.", "At Ni1, Ni2, Ni3, Ni4, O1, O2, O3, O4, O5 and O6, a coarser mesh of k-points may change the gradient by up to a quarter, or by 0.04 × 10²¹ V/m² where it is small.", "The remaining notes are on the crystal's structure and ground state.", "The Ni ions lie on a symmetry axis and, by a rough count from the net moment, may have their d level partly filled, and no run started from a Jahn–Teller distortion that alternates from ion to ion. So r²SCAN+U could have missed a gap that needs such a distortion, or an order of the orbitals or charges.", "The electrons with a U may settle in several states, and this is the lowest that a search found in this cell.", "The crystal comes out as a metal with its U, which suits insulators: a U favours moments, and an order of charges or orbitals that would open a gap can be missed."]}, "run_times": {"this_property": ["Our DFT code, r²SCAN+U single point with electric field gradients, 2 runs (40 atoms, spin-polarised): 80 s (243 k-points) and 89 s (144 k-points) on 16 vCPUs (AMD EPYC).", "Our DFT code, r²SCAN+U single point (40 atoms, 288 k-points, spin-polarised): 2.1 min on 16 vCPUs (AMD EPYC).", "Together these used 79 vCPU-minutes."]}}